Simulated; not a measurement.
{"formula": "LaZn2Al", "space_group": "Cmcm", "property": "plasma frequency and Fermi velocity", "method": {"name": "r²SCAN", "program": "The DFT code and BoltzTraP2 26.3.1", "known_error": "In our tests on 28 metals, its plasma frequencies missed the measured ones by 13% in the median and were mostly too high, most of all in the magnets Fe and FeSn, at 1.7 and 2.6 times the measured."}, "notes": ["BoltzTraP2 interpolated the bands from 548 irreducible k-points. The sums over the Fermi surface are at 300 K, without spin–orbit coupling. The plasma frequency is Drude's, unscreened. All electrons are taken to have one mean free path λ, which isn't calculated. Correlations that make electrons heavier are left out."], "values": {"plasma_frequency_eV": 3.1, "rms_fermi_velocity_1e5_m_per_s": 5.25, "resistivity_times_mean_free_path_1e-16_ohm_m2": 28.3, "lowest_plasma_frequency_eV": 2.82, "highest_plasma_frequency_eV": 3.36, "resistivity_times_mean_free_path_along_best_axis_1e-16_ohm_m2": 23.3, "resistivity_times_mean_free_path_along_worst_axis_1e-16_ohm_m2": 34.9}, "structure": {"cell": {"a": 4.628, "b": 10.737, "c": 6.643}, "sites": [["La", "4c", 0, 0.1015, 0.25], ["Zn", "8f", 0, 0.3842, 0.0605], ["Al", "4c", 0, 0.8014, 0.25]], "relaxed_in": "r²SCAN", "starting_structure": "a calculated one from the Alexandria database"}, "ground_state": {"method": "r²SCAN", "program": "dft", "energy_above_hull_meV_per_atom": 37, "magnetic_order": "none"}, "notes_on_the_results": {"notes": ["The plasma frequency is 3.36 eV along c, 3.08 along a and 2.82 along b, with a root mean square of 3.10. On their own k-mesh, these sums have 0.27 states per eV and atom at the Fermi level.", "The resistivity times λ is 23.3 × 10⁻¹⁶ Ω m² along c, 29.0 along a and 34.9 along b, with a harmonic mean of 28.3."]}, "run_times": {"this_property": ["r²SCAN single point with band energies (8 atoms, 300 k-points, bands at 90 k-points): 10 s on 4 vCPUs (AMD EPYC).", "r²SCAN single point with band energies, 4 runs (8 atoms, 300 k-points): from 10 s (bands at 235 k-points) to 15 s (bands at 320 k-points) on 16 vCPUs (AMD EPYC), summing to 53 s.", "BoltzTraP2, band interpolation and Boltzmann transport, 3 runs (8 atoms, 4 bands): from 3 s (90 irreducible k-points) to 4 s (548 irreducible k-points) on 4 vCPUs (AMD EPYC), summing to 10 s.", "Together these used 15 vCPU-minutes."]}}